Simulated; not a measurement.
{"formula": "Mg2ZrIn4Sn", "space_group": "I4/mmm", "property": "relaxed structure and formation energy", "method": {"name": "r²SCAN", "program": "dft", "known_error": "On alloys and other crystals with few anions or none in our tests, it missed measured formation enthalpies by 0.05 eV per atom and volumes by 1.5% on average. Its competing phases and elements may have used any of our builds. Put on one zero, their energies agreed within 0.13 meV per atom in nine of ten, but about one magnetic run in fifty ended in another state."}, "notes": ["A learned potential took the relaxation's first steps, and DFT finished it. No distortion of lower symmetry was looked for, except any that an order of spins or orbitals brings, so the crystal may be unstable against one.", "The values with spin–orbit coupling rest on a further run, with no atom moved. All the others leave it out.", "The hull is built from a list of measured and predicted phases of these elements, in the same method. Most of those were relaxed by a learned potential and then loosely by DFT, which in a few left the potential's cell as it was.", "In our tests the cohesive energies of 22 transition metals missed by 0.4 eV per atom on average, and a compound carries its elements' errors in proportion.", "The states at the Fermi level are averaged over about 0.1 eV.", "Our list of phases has no other structure of this formula, so none was compared.", "r²SCAN puts grey tin, the reference for Sn, about 0.1 eV per atom too far below white tin, the metal (against the real difference in Mehl et al., arXiv:2010.07168). So a metal's formation energy can be about 0.1 eV too high for each Sn atom, as our fit to measured intermetallics also finds, with a wide scatter. That changes its energy above the hull only where elemental Sn is a competing phase."], "values": {"formation_energy_eV_per_atom": -0.133, "energy_above_hull_meV_per_atom": 140, "cohesive_energy_eV_per_atom": 2.88, "band_gap_eV": 0.0, "states_at_fermi_level_per_eV_per_atom": 0.52, "unenhanced_sommerfeld_coefficient_mJ_per_K2_per_mol_of_atoms": 1.21, "density_g_per_cm3": 6.46, "volume_Å3_per_atom": 23.07, "magnetic_order": "none", "formation_energy_with_spin_orbit_eV_per_atom": -0.136, "band_gap_with_spin_orbit_eV": 0.0, "states_at_fermi_level_with_spin_orbit_per_eV_per_atom": 0.52, "dimensions_of_bonding": 3, "is_polar": false, "nearest_neighbours_Å": {"In–Sn": 3.18, "Mg–In": 3.18, "Zr–In": 3.18}, "neighbours": {"Mg": "8 In at 3.18 Å, 2 Zr at 3.23 Å and 2 Sn at 3.23 Å [cuboctahedron]", "Zr": "8 In at 3.18 Å and 4 Mg at 3.23 Å [cuboctahedron]", "In": "2 Zr at 3.18 Å, 4 Mg at 3.18 Å, 2 Sn at 3.18 Å and 4 In at 3.23 Å [cuboctahedron]", "Sn": "8 In at 3.18 Å and 4 Mg at 3.23 Å [cuboctahedron]"}, "lowest_mixture_of_other_formulas": [{"formula": "Mg2Sn", "space_group": "Fm-3m", "share_of_atoms": 0.375, "formation_energy_eV_per_atom": -0.26, "structure_is_from": "the Materials Project"}, {"formula": "ZrIn3", "space_group": "I4/mmm", "share_of_atoms": 0.333, "formation_energy_eV_per_atom": -0.335, "structure_is_from": "the Materials Project"}, {"formula": "ZrIn6", "space_group": "P6_3/mmc", "share_of_atoms": 0.292, "formation_energy_eV_per_atom": -0.219, "structure_is_from": "our own calculations"}], "energy_above_that_mixture_meV_per_atom": 140}, "structure": {"cell": {"a": 6.453, "c": 8.866}, "sites": [["Mg", "4c", 0, 0.5, 0], ["Zr", "2a", 0, 0, 0], ["In", "8f", 0.25, 0.25, 0.25], ["Sn", "2b", 0, 0, 0.5]], "relaxed_in": "r²SCAN", "before_relaxation": {"source": "a calculated one from the Alexandria database", "space_group": "I4/mmm", "cell": {"a": 6.482, "c": 8.963}, "sites": [["Mg", "4c", 0, 0.5, 0], ["Zr", "2a", 0, 0, 0], ["In", "8f", 0.25, 0.25, 0.25], ["Sn", "2b", 0, 0, 0.5]]}}, "notes_on_the_results": {"notes": ["The formation energy is relative to hcp Mg, ω-Zr (lower in r²SCAN than its usual form), tetragonal In and grey Sn.", "No lower state came from starting with parallel or opposed spins."]}, "run_times": {"relaxation_and_ground_state": ["The learned potential PET-MAD, first guess at the structure, which DFT may not use (8 atoms): 9 s on 4 vCPUs (AMD EPYC).", "r²SCAN single point, 6 runs: from 8 s (8 atoms, 192 k-points, light settings) to 29 s (16 atoms, 96 k-points, spin-polarised, light settings) on 4 vCPUs (Intel Xeon), summing to 91 s.", "r²SCAN single point (16 atoms, 96 k-points, spin-polarised, light settings): 11 s on 16 vCPUs (Intel Xeon).", "r²SCAN relaxation (8 atoms, 192 k-points, 4 steps): 17 s on 4 vCPUs (Intel Xeon).", "r²SCAN single point with band energies (8 atoms, 6×6×6 k-mesh, bands at 114 k-points): 27 s on 4 vCPUs (Intel Xeon).", "r²SCAN single point with density of states (8 atoms, 5×5×5 k-mesh, 10×10×10 k-mesh for the density of states): 16 s on 4 vCPUs (Intel Xeon).", "r²SCAN+SOC single point with density of states (8 atoms, 5×5×5 k-mesh, 10×10×10 k-mesh for the density of states): 13 s on 16 vCPUs (AMD EPYC).", "Together these used 17 vCPU-minutes."]}}